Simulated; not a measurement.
{"formula": "FePd6Au", "space_group": "P4/mmm", "property": "Mössbauer parameters", "of": {"nucleus": "197Au"}, "method": {"name": "r²SCAN", "program": "dft", "known_error": "Those of linear gold(I) were 11 to 38% too small, and those of square-planar gold(III) up to 1.9 mm/s off, most of all where the measured one is near zero. These runs use the DFT code's usual PAW data, as the ground state did."}, "notes": ["The hyperfine field rests on the calculated magnetic order, leaves out its orbital and dipolar parts, which can be as large, and isn't given as a value. It has hardly been tested at this nucleus, and may be several times off.", "Spin–orbit coupling is left out, which can move the gradients at and beside Au. In our tests it moved some heavy elements' by next to nothing, and Bi's in Bi₂Se₃ by over half.", "The gradients are those of the magnetic state, whose order, uneven filling of the orbitals or slight distortion can give a site a gradient or an asymmetry that the structure's symmetry forbids.", "The remaining notes are on the crystal's structure and ground state.", "r²SCAN puts the magnetic metals Cr, Fe and Co too low in energy beside many of their compounds, so one that has been made can seem unstable, most of all where that element is among its competing phases.", "r²SCAN can give a metal moments that are too large, or that the real one lacks, and can choose the wrong order."], "values": {"sites": {"Au": {"isomer_shift_mm_per_s": null, "quadrupole_splitting_mm_per_s": 0.25, "Vzz_1e21_V_per_m2": 2.39, "asymmetry": 0, "Vzz_axis": "along c", "contact_hyperfine_field_T": null}}}, "structure": {"cell": {"a": 3.916, "c": 7.805}, "sites": [["Fe", "1a", 0, 0, 0], ["Pd", "1c", 0.5, 0.5, 0], ["Pd", "1d", 0.5, 0.5, 0.5], ["Pd", "4i", 0, 0.5, 0.2374], ["Au", "1b", 0, 0, 0.5]], "relaxed_in": "r²SCAN", "starting_structure": "a calculated one from the Alexandria database"}, "ground_state": {"method": "r²SCAN", "program": "dft", "energy_above_hull_meV_per_atom": 4, "magnetic_order": "ferromagnetic"}, "notes_on_the_results": {"notes": ["The parameters are for atoms at rest. Velocities are for the γ ray of 77.3 keV. The splitting has the sign of eQVzz, for the ground level's tabulated quadrupole moment Q of +547 mb (Stone, IAEA, INDC(NDS)-0833, 2021).", "At Au the isomer shift comes out as +1.53 mm/s.", "At Au the calculation gives a contact hyperfine field of −78.1 T, counted as positive along the crystal's net spin moment.", "By Löwdin's projections in the DFT code, Au's d orbitals hold 9.71 electrons, and dxy + dx²−y² − (dxz + dyz)/2 − dz² is 0.00, with z along the axis of Vzz. These counts move charge from anions to cations, so they compare only between sites with like neighbours, and to about 0.03 electron. A positive imbalance makes Vzz more positive, but uneven p orbitals, which aren't counted, often outweigh it.", "The isomer shift is against a source in Pt, from the density at the nucleus by a straight line that is fitted to the measured shifts of 12 sites. It misses those by nearly a fifth of their range, so the shift isn't given as a value."]}, "run_times": {"this_property": ["r²SCAN single point with electric field gradients (8 atoms, 3,150 k-points, spin-polarised): 47 s on 16 vCPUs (Intel Xeon).", "r²SCAN single point with electric field gradients on a coarser k-mesh as a check (8 atoms, 1,536 k-points, spin-polarised): 3.0 min on 4 vCPUs (Intel Xeon).", "r²SCAN single point (8 atoms, 784 k-points, spin-polarised): 1.8 min on 4 vCPUs (AMD EPYC).", "Together these used 32 vCPU-minutes."]}}